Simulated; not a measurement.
{"formula": "V15Rh", "space_group": "Pm-3m", "property": "electric field gradients and quadrupole couplings", "method": {"name": "r²SCAN", "program": "dft", "known_error": "In our tests on 74 crystals, none a known magnet or with a U, 83 quadrupole couplings lay typically 10% from the measured ones, but small ones can be far off, and in four salts with nearly degenerate d orbitals Fe's Mössbauer splittings were mostly 1.6 to 3 times too large."}, "notes": ["The gradients are for atoms at rest. Vzz is the tensor's principal value of largest size. A coupling is the size of eQVzz/h, for the isotope's tabulated quadrupole moment Q (Stone, IAEA, INDC(NDS)-0833, 2021). A site's number counts its element's sites in the structure's order.", "The gradients are those of the magnetic state, whose order, uneven filling of the orbitals or slight distortion can give a site a gradient or an asymmetry that the structure's symmetry forbids. Where it makes a site's atoms differ, the largest is given. An NQR line leaves out the hyperfine field of that order, which would split it.", "The remaining notes are on the crystal's structure and ground state.", "r²SCAN can give a metal moments that are too large, or that the real one lacks, and can choose the wrong order."], "caution": "Some of these results are doubtful; see the notes after them.", "structure": {"cell": {"a": 5.965}, "sites": [["V", "1a", 0, 0, 0], ["V", "3c", 0, 0.5, 0.5], ["V", "3d", 0.5, 0, 0], ["V", "8g", 0.2481, 0.2481, 0.2481], ["Rh", "1b", 0.5, 0.5, 0.5]], "relaxed_in": "r²SCAN", "starting_structure": "a guess, made by putting other elements into another crystal's structure, and relaxing or resizing it with learned potentials"}, "values": {"sites": {"V1": {"Vzz_1e21_V_per_m2": 0.0}, "V2": {"Vzz_1e21_V_per_m2": 3.41, "asymmetry": 0.0, "Vzz_axis": "along ⟨100⟩", "isotope": "51V", "quadrupole_coupling_size_MHz": 4.29, "highest_NQR_line_MHz": 0.92}, "V3": {"Vzz_1e21_V_per_m2": -0.31, "asymmetry": 0.0, "Vzz_axis": "along ⟨100⟩", "isotope": "51V", "quadrupole_coupling_size_MHz": 0.386, "highest_NQR_line_MHz": 0.083}, "V4": {"Vzz_1e21_V_per_m2": -0.41, "asymmetry": 0.0, "Vzz_axis": "along ⟨111⟩ (along its bonds to Rh and V)", "isotope": "51V", "quadrupole_coupling_size_MHz": 0.516, "highest_NQR_line_MHz": 0.111}, "Rh": {"Vzz_1e21_V_per_m2": 0.0}}}, "ground_state": {"method": "r²SCAN", "program": "dft", "energy_above_hull_meV_per_atom": 0, "magnetic_order": "ferromagnetic", "kind_of_order_is_decided_in_this_method": false}, "notes_on_the_results": {"notes": ["At V3, a coarser mesh of k-points changes the gradient by 12%.", "By Löwdin's projections, V2's d orbitals hold 4.04 electrons, and dxy + dx²−y² − (dxz + dyz)/2 − dz² is +0.02, with z along the axis of Vzz; V3's d orbitals hold 4.04 electrons, and dxy + dx²−y² − (dxz + dyz)/2 − dz² is +0.01, with z along the axis of Vzz; V4's d orbitals hold 4.01 electrons, and dxy + dx²−y² − (dxz + dyz)/2 − dz² is +0.10, with z along the axis of Vzz. These counts move charge from anions to cations, so they compare only between sites with like neighbours, and to about 0.03 electron. A positive imbalance makes Vzz more positive, but uneven p orbitals, which aren't counted, often outweigh it.", "The remaining notes are on the crystal's structure and ground state.", "The magnetic order is undecided, since the lowest states are too close to rank with confidence."]}, "run_times": {"this_property": ["r²SCAN single point with electric field gradients, 2 runs (16 atoms, spin-polarised): 26 s (500 k-points) and 52 s (11×11×11 k-mesh) on 16 vCPUs (AMD EPYC).", "r²SCAN single point (16 atoms, 1,024 k-points, spin-polarised): 57 s on 16 vCPUs (AMD EPYC).", "Together these used 36 vCPU-minutes."]}}